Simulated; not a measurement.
{"formula": "Ti6MnFe", "space_group": "I4/mmm", "property": "plasma frequency and Fermi velocity", "method": {"name": "r²SCAN", "program": "The DFT code and BoltzTraP2 26.3.1", "known_error": "In our tests on 28 metals, its plasma frequencies missed the measured ones by 13% in the median and were mostly too high, most of all in the magnets Fe and FeSn, at 1.7 and 2.6 times the measured."}, "notes": ["BoltzTraP2 interpolated the bands from 3554 irreducible k-points. The sums over the Fermi surface are at 300 K, without spin–orbit coupling. The plasma frequency is Drude's, unscreened. All electrons are taken to have one mean free path λ, which isn't calculated. Correlations that make electrons heavier are left out.", "These are the figures of the magnetic order that is given, and can change much with that order.", "The remaining notes are on the crystal's structure and ground state.", "r²SCAN puts the magnetic metals Cr, Fe and Co too low in energy beside many of their compounds, so one that has been made can seem unstable, most of all where that element is among its competing phases.", "r²SCAN can give a metal moments that are too large, or that the real one lacks, and can choose the wrong order."], "values": {"plasma_frequency_eV": 3.12, "rms_fermi_velocity_1e5_m_per_s": 2.75, "resistivity_times_mean_free_path_1e-16_ohm_m2": 15.2, "lowest_plasma_frequency_eV": 2.12, "highest_plasma_frequency_eV": 3.52, "resistivity_times_mean_free_path_along_best_axis_1e-16_ohm_m2": 11.9, "resistivity_times_mean_free_path_along_worst_axis_1e-16_ohm_m2": 33.5}, "structure": {"cell": {"a": 4.229, "c": 13.537}, "sites": [["Ti", "4e", 0, 0, 0.2481], ["Ti", "8g", 0, 0.5, 0.1061], ["Mn", "2a", 0, 0, 0], ["Fe", "2b", 0, 0, 0.5]], "relaxed_in": "r²SCAN", "starting_structure": "a calculated one from the Alexandria database"}, "ground_state": {"method": "r²SCAN", "program": "dft", "energy_above_hull_meV_per_atom": 51, "magnetic_order": "antiferromagnetic"}, "notes_on_the_results": {"notes": ["The plasma frequency is 3.52 eV in the ab plane and 2.12 along c, with a root mean square of 3.12. On their own k-mesh, these sums have 0.74 states per eV and atom at the Fermi level.", "The resistivity times λ is 11.9 × 10⁻¹⁶ Ω m² in the ab plane and 33.5 along c, with a harmonic mean of 15.2."]}, "run_times": {"this_property": ["r²SCAN single point with band energies, 12 runs (8 atoms, 768 k-points, spin-polarised): from 48 s (bands at 176 k-points) to 75 s (bands at 711 k-points) on 16 vCPUs (AMD EPYC), summing to 13 min.", "BoltzTraP2, band interpolation and Boltzmann transport, 3 runs (8 atoms, 16 bands): from 8 s (176 irreducible k-points) to 19 s (1,352 irreducible k-points) on 4 vCPUs (AMD EPYC), summing to 38 s.", "BoltzTraP2, band interpolation and Boltzmann transport (8 atoms, 16 bands, 3,554 irreducible k-points): 48 s on 32 vCPUs (AMD EPYC).", "Together these used 3.8 vCPU-hours."]}}